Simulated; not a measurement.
{"formula": "In4As3P", "space_group": "Pmm2", "property": "doping limits", "method": {"name": "r²SCAN+rVV10 supercells of the charged native defects, at one k-point, corrected for their size, and set against HSE06's band edges", "program": "VASP 6.6.1, with our DFT code for the band edges and the permittivity, and pydefect 0.10.1 for the correction", "known_error": "Where two crystals' limits differed by 0.75 eV or more, the one with the lower value had reached the higher measured carrier density in 26 of 26 p-type pairs, mostly against three oxides, and 36 of 47 n-type ones, and in wide gaps the limits can be too hopeful by 0.7 eV or more."}, "notes": ["A limit is the Fermi level at which the first of these native defects costs nothing, and says nothing of whether a dopant dissolves or is shallow."], "caution": "The crystal's structure or ground state is in some doubt; see the notes after the results.", "structure": {"cell": {"a": 4.264, "b": 8.531, "c": 6.032}, "sites": [["In", "1a", 0, 0, 0], ["In", "1b", 0, 0.5, 0.0151], ["In", "2h", 0.5, 0.2559, 0.4998], ["As", "1c", 0.5, 0, 0.2544], ["As", "2g", 0, 0.2536, 0.7538], ["P", "1d", 0.5, 0.5, 0.2532]], "relaxed_in": "r²SCAN+rVV10", "starting_structure": "a calculated one from the Materials Project"}, "values": {"host_band_gap_eV": 0.64, "p_type_limit_above_valence_band_eV": -0.53, "n_type_limit_below_conduction_band_eV": -1.1, "growth_for_these_limits": "the best for each doping"}, "ground_state": {"method": "r²SCAN+rVV10", "program": "our DFT code", "energy_above_hull_meV_per_atom": 2, "magnetic_order": "none"}, "notes_on_the_results": {"notes": ["The limits are from vacancies of In, As and P; interstitial In, As and P; the antisites P on In, As on In, In on P and In on As. Net charges are in brackets, with any spin. With its electrons paired, each is taken at its usual charges, or, if it has none, at growing charges of both signs, up to one that is too great for it, and beyond 4 only as far as its ions' full charges lead. Unpaired electrons are tried where one of those states has a level for them. A listed state needn't be the defect's stable one anywhere in the gap, and at a high charge may include carriers that the host traps beside it. The supercell has 48 atoms, and its images lie 10.4 Å apart. There, at one mean-value k-point, away from Γ, VASP relaxed 92 defect structures with PBEsol, and then, with r²SCAN+rVV10, each defect's best at each charge that it held. A relaxation stops, often at its first step in the second functional, once it is predicted to gain under 4 meV more in the first or 8 meV in the second, and that gain is counted. One that runs out of steps may have up to 50 meV left. The size correction (after Kumagai and Oba) uses a static permittivity of 13.7 to 14.4 by axis, from our DFT code's perturbation theory with r²SCAN. That functional gives this crystal a direct gap of only 0.36 eV, so the permittivity is a rough one, from a coarse k-mesh that avoids the points of high symmetry.", "Aligned by the mean electrostatic potential, HSE06's valence-band top lies 0.16 eV below r²SCAN+rVV10's, and its conduction-band bottom 0.15 eV above r²SCAN+rVV10's, whose gap is 0.33 eV with the supercell's settings. The chemical potentials are bounded by the crystal's competing phases, calculated in our DFT code with r²SCAN+rVV10 at 0 K. Any lower form of its own formula is ignored. These energies put the crystal 2 meV per atom above its competing phases of other formulas, which is within the functional's error, so it is taken as level with them, which narrows the chemical potentials' range or fixes them.", "p-type limit: −0.53 eV, counted from the valence-band top into the gap, and so inside the band. Only with the Fermi level there would interstitial In (3+) and As on In (2+) cost nothing. This is with chemical potentials, counted from the elements at 0 K, of −0.47 eV for In, −0.25 eV for As and −0.24 eV for P, in equilibrium with solid InAs from the Materials Project and solid InP from the Materials Project.", "In that growth, with the Fermi level at the valence-band top, the formation energies, in the order in which the donors would pin it, are 1.60 eV for interstitial In (3+), 1.07 eV for As on In (2+), 1.10 eV for P on In (2+), 2.19 eV for the As vacancy (3+), 2.24 eV for the P vacancy (3+), 2.58 eV for interstitial As (3+), 2.83 eV for interstitial P (3+), 1.95 eV for interstitial In (2+, spin 1/2), 2.43 eV for the As vacancy (2+, spin 1/2), 2.45 eV for the P vacancy (2+, spin 1/2), 2.70 eV for interstitial As (2+, spin 1/2), 2.80 eV for interstitial P (2+, spin 1/2), 1.41 eV for As on In (+, spin 1/2), 1.71 eV for P on In (+, spin 1/2), 2.21 eV for the As vacancy (+), 2.22 eV for the P vacancy (+), 2.38 eV for interstitial In (+), 2.50 eV for interstitial P (+) and 2.67 eV for interstitial As (+). Where a defect costs more at a greater charge, by these energies it never takes that charge with the Fermi level in the gap. Interstitial In (3+) has 4 As at 2.66 Å and 5 In at 3.16 to 3.24 Å.", "n-type limit: −1.10 eV, counted from the conduction-band bottom into the gap, and so inside the band. Only with the Fermi level there would the P vacancy (3−) and the In vacancy (3−) cost nothing. This is with chemical potentials, counted from the elements at 0 K, of −0.03 eV for In, −0.69 eV for As and −0.67 eV for P, in equilibrium with solid InAs from the Materials Project and solid InP from the Materials Project.", "In that growth, with the Fermi level at the conduction-band bottom, the formation energies, in the order in which the acceptors would pin it, are 3.30 eV for the P vacancy (3−), 3.30 eV for the In vacancy (3−), 2.26 eV for In on As (2−), 3.44 eV for the As vacancy (3−), 2.33 eV for In on P (2−), 4.71 eV for the P vacancy (4−, spin 1/2), 4.75 eV for the As vacancy (4−, spin 1/2), 2.73 eV for the P vacancy (2−, spin 1/2), 2.86 eV for the As vacancy (2−, spin 1/2), 3.54 eV for the In vacancy (2−, spin 1/2), 1.96 eV for In on As (−, spin 1/2), 1.98 eV for In on P (−, spin 1/2), 2.03 eV for the P vacancy (−), 2.16 eV for the As vacancy (−), 7.29 eV for interstitial P (3−), 7.81 eV for interstitial As (3−), 6.23 eV for interstitial P (2−, spin 1/2), 6.63 eV for interstitial As (2−, spin 1/2), 3.74 eV for interstitial P (−) and 4.01 eV for interstitial As (−). Where a defect costs more at a greater charge, by these energies it never takes that charge with the Fermi level in the gap. Around the P vacancy (3−), its 4 nearest In (at first 2.56 Å away) move about 0.55 Å inwards.", "A hole or an electron in a wide orbital that is made of a band's own states is taken to move with that band's edge from r²SCAN to HSE06. The formation energies above include that change, which is 0.16 eV for the In vacancy (2−, spin 1/2). Far inside a band, a charge state that wasn't calculated can form first. So may one that the defect doesn't hold at the band's edge. Such a limit can therefore be too hopeful, by up to about 1 eV.", "The remaining notes are on the crystal's structure and ground state.", "In r²SCAN+rVV10, a gap as narrow as this crystal's is often half the real one, or less."]}, "run_times": {"this_property": ["Our DFT code, r²SCAN single point, 2 runs (8 atoms): 10 s (54 k-points) and 20 s (180 k-points) on 4 vCPUs (AMD EPYC).", "Our DFT code, r²SCAN single point with band energies (8 atoms, 108 k-points, bands at 135 k-points): 10 s on 16 vCPUs (AMD EPYC).", "Our DFT code, r²SCAN single point with band energies, 3 runs (8 atoms, 108 k-points): from 10 s (bands at 4 k-points) to 14 s (bands at 17 k-points) on 4 vCPUs (AMD EPYC), summing to 35 s.", "Our DFT code, HSE06 single point with band energies (8 atoms, 108 k-points, bands at 3 k-points): 2.3 min on 16 vCPUs (AMD EPYC).", "Our DFT code, r²SCAN DFPT permittivity and Born charges with their ground state (8 atoms, 54 k-points): 87 s on 16 vCPUs (AMD EPYC).", "Our DFT code, r²SCAN DFPT Γ-point phonons with their ground state (8 atoms, 54 k-points): 7.7 min on 16 vCPUs (AMD EPYC).", "pydefect, finite-size charge corrections, 131 runs: 1 to 4 s each on 4 vCPUs, summing to 5.5 min.", "Its runs, timed or not, include those on the perfect crystal, and any on an element, but not those behind its hull of competing phases."]}}